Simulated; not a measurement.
{"formula": "Cd3TeSe2", "space_group": "Fdd2", "property": "lattice thermal conductivity", "of": {"temperature_K": 600}, "method": {"name": "the phonons' Boltzmann equation with three-phonon, four-phonon and isotope scattering, and wave-like tunnelling between branches, on forces from r²SCAN+rVV10", "program": "The DFT code, phono3py 4.13 and FourPhonon 1.3, with our own scripts for the force constants", "known_error": "In our tests near 300 K, some in PBEsol, crystals that were too anharmonic for this method or had imaginary modes came out at 0.3 to 4 times the measured value."}, "notes": ["Te and Se are ordered here on sites with like surroundings, over which a real sample may mix them at random. The conductivity is the ordered model's. Scattering by disorder is left out, so the disordered alloy's may be several times lower, above all where it mixes unlike masses.", "An element's sites are numbered in the order in which the structure lists them.", "Wavevectors q are in the reciprocal axes of the conventional cell.", "The values leave out spin–orbit coupling.", "The remaining notes are on the crystal's structure and ground state.", "Without spin–orbit coupling, a narrow gap in r²SCAN+rVV10 of a compound of Sb, Te, Hg or Tl can be too wide as well as too narrow.", "With spin–orbit coupling a gap in r²SCAN+rVV10 is usually too narrow, so it needn't be nearer the real one than the gap without."], "caution": "Some of these results are doubtful; see the notes after them.", "values": {"conductivity_W_per_m_K": null}, "structure": {"cell": {"a": 8.821, "b": 26.462, "c": 12.468}, "sites": [["Cd", "16b", 0.0005, 0.2442, 0], ["Cd", "16b", 0.0106, 0.0804, 0.5064], ["Cd", "16b", 0.0111, 0.418, 0.5096], ["Te", "16b", 0.0012, 0.3309, 0.1297], ["Se", "8a", 0, 0, 0.1314], ["Se", "8a", 0, 0, 0.6313], ["Se", "16b", 0.0002, 0.1649, 0.13]], "relaxed_in": "r²SCAN+rVV10", "starting_structure": "a calculated one from the Alexandria database"}, "ground_state": {"method": "r²SCAN+rVV10", "program": "dft", "energy_above_hull_meV_per_atom": 8, "magnetic_order": "none"}, "notes_on_the_results": {"notes": ["The conductivity isn't settled, since in displacements as large as thermal motion's at 600 K the cubic forces are 33.7% of the harmonic ones, and we trust force constants of the lattice at rest only up to 30%. The fitted force constants give no imaginary phonon.", "Its phonons' widths are on average 8.1% of their frequencies, where we trust this perturbation theory only up to 8%. Without four-phonon scattering, whose calculated rates are unsure once they are so high, the mean width would be 4.9%. The solution itself came to 1.23 W/(m K), as a mean over directions. That and the figures below may be far off, and count as no values. In our tests, crystals that were too anharmonic mostly came out at 0.4 to 0.9 times their measured conductivities, but CuI at 4 times. The force constants were fitted to the forces in 70 randomly displaced supercells, with Born charges found by perturbation theory with r²SCAN.", "By direction, the solution came to 1.16 W/(m K) along a, 1.24 along b and 1.28 along c.", "The heat capacity is 1.36 MJ/(m³ K). In displacements as large as classical thermal motion's, the cubic forces are 34% of the harmonic ones. The strongest bonds set that figure, which says little of a loosely held atom. Over all the modes, most of which carry little heat, the phonons' widths are on average 8.1% of their frequencies, and would be 4.9% without four-phonon scattering. Four-phonon collisions make 38% of the scattering of those that carry the heat.", "Half of the heat is carried by phonons below 19 cm⁻¹, and nine tenths below 69, in a spectrum that reaches 200. Half is carried by free paths of over 43 nm, in modes that hold 0.51% of the heat capacity. Half is carried by phonons that are faster than 1.6 km/s, and half by those that live longer than 26 ps. These medians follow whichever modes still carry the heat, so more scattering can raise them.", "By frequency, in steps of 10 cm⁻¹ from zero, the shares of the heat are 10, 40, 23, 6, 4, 3, 3, 2, 2 and 2%, with 3% above 100. By branch, counted from the lowest at each wavevector, the first 6 carry 26, 28, 14, 6, 1 and 1%, and the other 66 together 24%.", "These are the 8 modes with the largest shares of the heat on this mesh of 300 wavevectors, each with its number of equivalent wavevectors, its frequency, speed and lifetime, and their joint share: branch 3 at q = (0, 1/3, 0), ×2, 14 cm⁻¹, 3.4 km/s, 110 ps, 5.6%; branch 2 at q = (1/5, 1/3, 1/5), ×8, 17 cm⁻¹, 2.0 km/s, 39 ps, 3.9%; branch 1 at q = (1/5, 1/3, 1/5), ×8, 13 cm⁻¹, 1.6 km/s, 48 ps, 2.8%; branch 2 at q = (1/5, 1/3, 0), ×4, 16 cm⁻¹, 1.8 km/s, 58 ps, 2.8%; branch 3 at q = (0, 0, 1/5), ×2, 17 cm⁻¹, 3.2 km/s, 42 ps, 2.7%; branch 2 at q = (0, 1/3, 0), ×2, 9 cm⁻¹, 2.2 km/s, 130 ps, 2.6%; branch 2 at q = (0, 0, 1/5), ×2, 9 cm⁻¹, 1.7 km/s, 120 ps, 2.2%; branch 4 at q = (0, 1/3, 1/5), ×4, 25 cm⁻¹, 3.4 km/s, 17 ps, 2.1%. The modes nearest Γ also stand for the longer waves that the mesh misses, so their shares, and those of the lowest frequencies, depend on the mesh. The four-phonon rates are sampled at random, so the lifetime and share of a mode that is scattered mostly that way can be far off.", "It would be 68% higher without four-phonon scattering, the same with one isotope of each element, and 3% higher by relaxation times. Tunnelling between modes gives 20% of it, or 0.25 W/(m K), which is left out of the shares of the heat above. Our own correction for the longest sound waves, which phono3py's mesh samples poorly, gives 11% of the conductivity. In grains of 100 nm, whose walls scatter every phonon, it is 0.88 W/(m K), or 72% as much. That includes 0.25 W/(m K) of tunnelling, which was calculated again with the walls' scattering added to the modes' widths. Of the heat in those grains, tunnelling aside, half is carried below 26 cm⁻¹ and nine tenths below 85, and the lowest three branches carry 55%. With tunnelling, the conductivity within such a grain is 0.90 W/(m K) along a, 0.84 along b and 0.91 along c. Tunnelling isn't calculated again for the mean values without four-phonon scattering and with one isotope of each element, but is held at 0.25 W/(m K).", "By the fitted force constants, the lowest optical mode at Γ is 26 cm⁻¹, moving the atoms mostly along a, with 55% of its kinetic energy on Cd (30% on Cd2 and 25% on Cd3), 32% on Te and 13% on Se (13% on Se3); and the lowest mode of the waves that double the cell, at the zone-boundary point q = (0, 1, 0), is 15 cm⁻¹, moving the atoms mostly along a, with 55% of its kinetic energy on Cd (19% on Cd2 and 19% on Cd3), 24% on Se (12% on Se3) and 21% on Te. Under 40 cm⁻¹ the fit can be off by tens of cm⁻¹, and can hide a weak instability. A mode can be low because its atoms are heavy, so these shares needn't show which atom is held most loosely.", "At 600 K its phonons are strongly damped. Heat then also shifts their frequencies, which is left out, and can change the value by a third or more.", "A separate calculation of its harmonic spectrum, by frozen waves, found no imaginary mode at its own wavevectors.", "The remaining notes are on the crystal's structure and ground state.", "The ground state's band edges weren't searched for again with spin–orbit coupling, so its gap with that may be too wide."]}, "run_times": {"this_property": ["Drawing of randomly displaced supercells: 3 s on 4 vCPUs (Intel Xeon).", "r²SCAN+rVV10 single point, 27 runs: from 25 s (72 atoms, 4 k-points) to 2.3 min (120 atoms, 2×2×2 k-mesh) on 16 vCPUs, summing to 35 min.", "r²SCAN+rVV10 single point, 2 runs (120 atoms, 4 k-points): 4 to 5 s each on one H100 GPU.", "r²SCAN+rVV10 single point, 45 runs: from 60 s (72 atoms, 4 k-points) to 13 min (96 atoms, 4 k-points) on 4 vCPUs, summing to 2.6 h.", "r²SCAN DFPT permittivity and Born charges with their ground state (24 atoms, 32 k-points, further k-points of its own for the field's response): 13 s on one H100 GPU.", "phono3py and FourPhonon, phonon Boltzmann transport with three-phonon scattering and randomly sampled four-phonon processes, after a fit of force constants to given forces (24 atoms, 300 three-phonon q-points): 6.7 min on 16 vCPUs (AMD EPYC).", "Together these used 22 vCPU-hours and 22 s of an H100."]}}